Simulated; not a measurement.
{"material": "amorphous Hf₀.₅Y₀.₅O₁.₅N₀.₁₇ on 4H-SiC", "family": "amorphous insulators on GaN and silicon carbide", "design": {"channel": "4H-SiC", "host": "Y", "guest": "Hf", "share": 0.5, "nitrogen": 0.1}, "what": "one periodic stack of amorphous Hf₀.₅Y₀.₅O₁.₅N₀.₁₇ and 4H-SiC(0001), with two interfaces", "formula": "Hf17Y17C120H24N7O61Si120", "method": "Quenched from the melt with the learned potential PET-MAD, and partly relaxed in r²SCAN with the channel's inner planes held. The barriers use this stack's line-up, HSE06 edges for the channel, and dielectric-dependent PBE0 edges for the vibrating glass. The channel is two mirrored halves, whose backs are capped with hydrogen and face each other across a gap.", "check_against_measurements": {"summary": "Barriers for holes were compared with 18 photoemission values from three groups, mostly of simple oxides on GaN. A change of insulator within one group's values was 0.63 eV off, against 1.03 eV for predicting no change, but among the metal oxides alone it was hardly better than predicting no change. Barriers for electrons failed the same check (1.6 eV off, no better than no change), and oxynitrides, the interface's own dipole and the other properties are unchecked.", "properties": {"barrier for holes": {"bar": "missed, with an error in a change of 0.63 eV, where 0.5 was allowed and predicting no change gives 1.03", "least_change_taken_as_resolved": "0.65 eV"}}, "failed": {"barrier for electrons": "an error in a change of 1.63 eV, against a bar of 0.50 and 1.60 for predicting no change"}}, "known_limit": "Against 12 measured cases on GaN and SiC, ten of this method's conduction edges were within about 0.8 eV, as often high as low. MgO's was about 3 eV too low, and that of an oxide of Al and Ti 1.5 eV too high. So a change in the barrier for electrons between insulators was no better than predicting none.", "caveats": ["By our own rule, a cell is partly crystallised if its cations' strongest Bragg peak is over half a perfect crystal's. Glassy ones have 0.15 to 0.4 of it, and some lie between.", "The hybrid's gaps of these glasses can miss those of real films by about 2 eV either way. Silica's is 9.9 eV against a measured 8.9 (Afanas'ev and Stesmans, 2000), and MgO's barriers on GaN are 2.3 eV for holes and 0.1 for electrons, against a measured 1.2 and 2.8 (Supardan and colleagues, 2019)."], "against_photoemission": "This very pair wasn't compared. In the check's Al₂Hf₂O₇ on 4H-SiC, the insulator's conduction edge over the channel's valence edge is 0.24 eV below one group's measured value, and the barrier for holes is 1.01 eV above one group's measured value. In the check's HfO₂ on 4H-SiC, the insulator's conduction edge over the channel's valence edge is 0.23 eV above one group's measured value, and the barrier for holes is 0.57 eV above one group's measured value. Nitrogen moves the valence edge, and this design may miss by another amount.", "quench_ps": 13.8, "partly_crystallised": false, "strongest_bragg_peak_of_the_cations": 0.245, "barriers_ev": {"electrons": 0.317, "holes": 1.534}, "r2scan_gap_at_one_k_point_ev": 2.54, "largest_force_left_ev_angstrom": 0.091, "structure_from_learned_potential": {"lattice_angstrom": [[9.228, 5.328, 0.0], [-9.228, 5.328, 0.0], [0.0, 0.0, 44.651]], "sites_fractional": [["Si", 0.997, 0.4969, 0.6157], ["Si", 0.1666, 0.8345, 0.6144], ["Si", 0.9975, 0.9971, 0.6153], ["Si", 0.1643, 0.3295, 0.6149], ["Si", 0.322, 0.6599, 0.6142], ["Si", 0.3318, 0.1675, 0.6146], ["Si", 0.4961, 0.5079, 0.6125], ["Si", 0.6649, 0.8328, 0.6134], ["Si", 0.5015, 0.0007, 0.6141], ["Si", 0.6641, 0.3379, 0.6115], ["Si", 0.8332, 0.6651, 0.614], ["Si", 0.8332, 0.1618, 0.6131], ["C", 0.1611, 0.6651, 0.6005], ["C", 0.3339, 0.0012, 0.6004], ["C", 0.1641, 0.1639, 0.6002], ["C", 0.3264, 0.4981, 0.5993], ["C", 0.495, 0.8288, 0.6006], ["C", 0.4953, 0.3364, 0.5997], ["C", 0.6678, 0.6685, 0.5995], ["C", 0.8317, 0.9964, 0.5995], ["C", 0.6674, 0.1682, 0.5998], ["C", 0.8348, 0.5007, 0.5994], ["C", 0.9997, 0.833, 0.6001], ["C", 0.9989, 0.3321, 0.6006], ["Si", 0.1653, 0.6662, 0.5577], ["Si", 0.3332, 0.0003, 0.5578], ["Si", 0.1661, 0.166, 0.5578], ["Si", 0.3316, 0.4994, 0.5572], ["Si", 0.4987, 0.8322, 0.5577], ["Si", 0.4985, 0.3337, 0.5573], ["Si", 0.6673, 0.6673, 0.5572], ["Si", 0.8333, 0.9991, 0.5573], ["Si", 0.6669, 0.1669, 0.5574], ["Si", 0.8345, 0.5005, 0.5573], ["Si", 0.0001, 0.8335, 0.5577], ["Si", 0.9999, 0.3334, 0.5578], ["C", 0.1667, 0.5, 0.5434], ["C", 0.3333, 0.8333, 0.5434], ["C", 0.1667, 1.0, 0.5434], ["C", 0.3333, 0.3333, 0.5434], ["C", 0.5, 0.6667, 0.5434], ["C", 0.5, 0.1667, 0.5434], ["C", 0.6667, 0.5, 0.5434], ["C", 0.8333, 0.8333, 0.5434], ["C", 0.6667, 1.0, 0.5434], ["C", 0.8333, 0.3333, 0.5434], ["C", 0.0, 0.6667, 0.5434], ["C", 0.0, 0.1667, 0.5434], ["Si", 0.1667, 0.5, 0.501], ["Si", 0.3333, 0.8333, 0.501], ["Si", 0.1667, 1.0, 0.501], ["Si", 0.3333, 0.3333, 0.501], ["Si", 0.5, 0.6667, 0.501], ["Si", 0.5, 0.1667, 0.501], ["Si", 0.6667, 0.5, 0.501], ["Si", 0.8333, 0.8333, 0.501], ["Si", 0.6667, 1.0, 0.501], ["Si", 0.8333, 0.3333, 0.501], ["Si", 0.0, 0.6667, 0.501], ["Si", 0.0, 0.1667, 0.501], ["C", 0.1667, 0.6667, 0.4868], ["C", 0.3333, 0.0, 0.4868], ["C", 0.1667, 0.1667, 0.4868], ["C", 0.3333, 0.5, 0.4868], ["C", 0.5, 0.8333, 0.4868], ["C", 0.5, 0.3333, 0.4868], ["C", 0.6667, 0.6667, 0.4868], ["C", 0.8333, 0.0, 0.4868], ["C", 0.6667, 0.1667, 0.4868], ["C", 0.8333, 0.5, 0.4868], ["C", 0.0, 0.8333, 0.4868], ["C", 0.0, 0.3333, 0.4868], ["Si", 0.1667, 0.6667, 0.4446], ["Si", 0.3333, 0.0, 0.4446], ["Si", 0.1667, 0.1667, 0.4446], ["Si", 0.3333, 0.5, 0.4446], ["Si", 0.5, 0.8333, 0.4446], ["Si", 0.5, 0.3333, 0.4446], ["Si", 0.6667, 0.6667, 0.4446], ["Si", 0.8333, 0.0, 0.4446], ["Si", 0.6667, 0.1667, 0.4446], ["Si", 0.8333, 0.5, 0.4446], ["Si", 0.0, 0.8333, 0.4446], ["Si", 0.0, 0.3333, 0.4446], ["C", 1.0, 0.5, 0.4306], ["C", 0.1667, 0.8333, 0.4306], ["C", 0.0, 0.0, 0.4306], ["C", 0.1667, 0.3333, 0.4306], ["C", 0.3333, 0.6667, 0.4306], ["C", 0.3333, 0.1667, 0.4306], ["C", 0.5, 0.5, 0.4306], ["C", 0.6667, 0.8333, 0.4306], ["C", 0.5, 1.0, 0.4306], ["C", 0.6667, 0.3333, 0.4306], ["C", 0.8333, 0.6667, 0.4306], ["C", 0.8333, 0.1667, 0.4306], ["Si", 1.0, 0.5, 0.3882], ["Si", 0.1667, 0.8333, 0.3882], ["Si", 0.0, 0.0, 0.3882], ["Si", 0.1667, 0.3333, 0.3882], ["Si", 0.3333, 0.6667, 0.3882], ["Si", 0.3333, 0.1667, 0.3882], ["Si", 0.5, 0.5, 0.3882], ["Si", 0.6667, 0.8333, 0.3882], ["Si", 0.5, 1.0, 0.3882], ["Si", 0.6667, 0.3333, 0.3882], ["Si", 0.8333, 0.6667, 0.3882], ["Si", 0.8333, 0.1667, 0.3882], ["C", 0.1667, 0.6667, 0.3741], ["C", 0.3333, 0.0, 0.3741], ["C", 0.1667, 0.1667, 0.3741], ["C", 0.3333, 0.5, 0.3741], ["C", 0.5, 0.8333, 0.3741], ["C", 0.5, 0.3333, 0.3741], ["C", 0.6667, 0.6667, 0.3741], ["C", 0.8333, 0.0, 0.3741], ["C", 0.6667, 0.1667, 0.3741], ["C", 0.8333, 0.5, 0.3741], ["C", 0.0, 0.8333, 0.3741], ["C", 0.0, 0.3333, 0.3741], ["H", 0.1667, 0.6667, 0.3501], ["H", 0.3333, 0.0, 0.3501], ["H", 0.1667, 0.1667, 0.3501], ["H", 0.3333, 0.5, 0.3501], ["H", 0.5, 0.8333, 0.3501], ["H", 0.5, 0.3333, 0.3501], ["H", 0.6667, 0.6667, 0.3501], ["H", 0.8333, 0.0, 0.3501], ["H", 0.6667, 0.1667, 0.3501], ["H", 0.8333, 0.5, 0.3501], ["H", 0.0, 0.8333, 0.3501], ["H", 0.0, 0.3333, 0.3501], ["Si", 0.0017, 0.5034, 0.0004], ["Si", 0.1702, 0.8372, 0.0002], ["Si", 0.0062, 0.0056, 0.9999], ["Si", 0.1683, 0.3375, 0.0003], ["Si", 0.3345, 0.6712, 0.998], ["Si", 0.3421, 0.1683, 0.9997], ["Si", 0.5006, 0.5004, 0.0001], ["Si", 0.6721, 0.8354, 0.0006], ["Si", 0.5095, 0.0028, 0.9992], ["Si", 0.6714, 0.3364, 0.9993], ["Si", 0.8358, 0.6677, 0.0009], ["Si", 0.8372, 0.1682, 0.9985], ["C", 0.1692, 0.6698, 0.0137], ["C", 0.3392, 0.0006, 0.0136], ["C", 0.1728, 0.1709, 0.0135], ["C", 0.3352, 0.5046, 0.0132], ["C", 0.5031, 0.8336, 0.0134], ["C", 0.5045, 0.336, 0.0138], ["C", 0.669, 0.667, 0.0141], ["C", 0.8381, 0.0026, 0.0139], ["C", 0.6714, 0.17, 0.0134], ["C", 0.836, 0.5027, 0.0144], ["C", 0.0024, 0.8361, 0.0137], ["C", 0.0014, 0.3359, 0.0138], ["Si", 0.1674, 0.6673, 0.0562], ["Si", 0.3346, 0.0001, 0.0561], ["Si", 0.1677, 0.1675, 0.0561], ["Si", 0.3336, 0.5012, 0.056], ["Si", 0.5001, 0.8331, 0.056], ["Si", 0.5008, 0.3336, 0.0562], ["Si", 0.667, 0.6665, 0.0565], ["Si", 0.8342, 0.0007, 0.0562], ["Si", 0.6674, 0.1672, 0.0559], ["Si", 0.8336, 0.5002, 0.0566], ["Si", 0.0003, 0.8338, 0.0564], ["Si", 0.9998, 0.3335, 0.0562], ["C", 0.1667, 0.5, 0.0704], ["C", 0.3333, 0.8333, 0.0704], ["C", 0.1667, 1.0, 0.0704], ["C", 0.3333, 0.3333, 0.0704], ["C", 0.5, 0.6667, 0.0704], ["C", 0.5, 0.1667, 0.0704], ["C", 0.6667, 0.5, 0.0704], ["C", 0.8333, 0.8333, 0.0704], ["C", 0.6667, 1.0, 0.0704], ["C", 0.8333, 0.3333, 0.0704], ["C", 0.0, 0.6667, 0.0704], ["C", 0.0, 0.1667, 0.0704], ["Si", 0.1667, 0.5, 0.1128], ["Si", 0.3333, 0.8333, 0.1128], ["Si", 0.1667, 1.0, 0.1128], ["Si", 0.3333, 0.3333, 0.1128], ["Si", 0.5, 0.6667, 0.1128], ["Si", 0.5, 0.1667, 0.1128], ["Si", 0.6667, 0.5, 0.1128], ["Si", 0.8333, 0.8333, 0.1128], ["Si", 0.6667, 1.0, 0.1128], ["Si", 0.8333, 0.3333, 0.1128], ["Si", 0.0, 0.6667, 0.1128], ["Si", 0.0, 0.1667, 0.1128], ["C", 0.1667, 0.6667, 0.1269], ["C", 0.3333, 0.0, 0.1269], ["C", 0.1667, 0.1667, 0.1269], ["C", 0.3333, 0.5, 0.1269], ["C", 0.5, 0.8333, 0.1269], ["C", 0.5, 0.3333, 0.1269], ["C", 0.6667, 0.6667, 0.1269], ["C", 0.8333, 0.0, 0.1269], ["C", 0.6667, 0.1667, 0.1269], ["C", 0.8333, 0.5, 0.1269], ["C", 0.0, 0.8333, 0.1269], ["C", 0.0, 0.3333, 0.1269], ["Si", 0.1667, 0.6667, 0.1692], ["Si", 0.3333, 0.0, 0.1692], ["Si", 0.1667, 0.1667, 0.1692], ["Si", 0.3333, 0.5, 0.1692], ["Si", 0.5, 0.8333, 0.1692], ["Si", 0.5, 0.3333, 0.1692], ["Si", 0.6667, 0.6667, 0.1692], ["Si", 0.8333, 0.0, 0.1692], ["Si", 0.6667, 0.1667, 0.1692], ["Si", 0.8333, 0.5, 0.1692], ["Si", 0.0, 0.8333, 0.1692], ["Si", 0.0, 0.3333, 0.1692], ["C", 1.0, 0.5, 0.1831], ["C", 0.1667, 0.8333, 0.1831], ["C", 0.0, 0.0, 0.1831], ["C", 0.1667, 0.3333, 0.1831], ["C", 0.3333, 0.6667, 0.1831], ["C", 0.3333, 0.1667, 0.1831], ["C", 0.5, 0.5, 0.1831], ["C", 0.6667, 0.8333, 0.1831], ["C", 0.5, 1.0, 0.1831], ["C", 0.6667, 0.3333, 0.1831], ["C", 0.8333, 0.6667, 0.1831], ["C", 0.8333, 0.1667, 0.1831], ["Si", 1.0, 0.5, 0.2256], ["Si", 0.1667, 0.8333, 0.2256], ["Si", 0.0, 0.0, 0.2256], ["Si", 0.1667, 0.3333, 0.2256], ["Si", 0.3333, 0.6667, 0.2256], ["Si", 0.3333, 0.1667, 0.2256], ["Si", 0.5, 0.5, 0.2256], ["Si", 0.6667, 0.8333, 0.2256], ["Si", 0.5, 1.0, 0.2256], ["Si", 0.6667, 0.3333, 0.2256], ["Si", 0.8333, 0.6667, 0.2256], ["Si", 0.8333, 0.1667, 0.2256], ["C", 0.1667, 0.6667, 0.2397], ["C", 0.3333, 0.0, 0.2397], ["C", 0.1667, 0.1667, 0.2397], ["C", 0.3333, 0.5, 0.2397], ["C", 0.5, 0.8333, 0.2397], ["C", 0.5, 0.3333, 0.2397], ["C", 0.6667, 0.6667, 0.2397], ["C", 0.8333, 0.0, 0.2397], ["C", 0.6667, 0.1667, 0.2397], ["C", 0.8333, 0.5, 0.2397], ["C", 0.0, 0.8333, 0.2397], ["C", 0.0, 0.3333, 0.2397], ["H", 0.1667, 0.6667, 0.2636], ["H", 0.3333, 0.0, 0.2636], ["H", 0.1667, 0.1667, 0.2636], ["H", 0.3333, 0.5, 0.2636], ["H", 0.5, 0.8333, 0.2636], ["H", 0.5, 0.3333, 0.2636], ["H", 0.6667, 0.6667, 0.2636], ["H", 0.8333, 0.0, 0.2636], ["H", 0.6667, 0.1667, 0.2636], ["H", 0.8333, 0.5, 0.2636], ["H", 0.0, 0.8333, 0.2636], ["H", 0.0, 0.3333, 0.2636], ["O", 0.8388, 0.6648, 0.6506], ["O", 0.7748, 0.2036, 0.8308], ["O", 0.3, 0.6424, 0.6515], ["Y", 0.7733, 0.3926, 0.8104], ["Y", 0.1563, 0.4922, 0.9302], ["O", 0.714, 0.7903, 0.7908], ["O", 0.9277, 0.4076, 0.7118], ["O", 0.8399, 0.8446, 0.9135], ["O", 0.9989, 0.51, 0.9635], ["O", 0.9797, 0.5358, 0.7869], ["N", 0.6671, 0.5425, 0.8194], ["O", 0.6937, 0.5301, 0.9095], ["O", 0.8737, 0.1057, 0.8852], ["Hf", 0.256, 0.4031, 0.859], ["O", 0.0469, 0.694, 0.71], ["O", 0.1667, 0.3431, 0.9634], ["O", 0.4995, 0.5738, 0.7052], ["O", 0.2883, 0.7659, 0.7651], ["Y", 0.1693, 0.1913, 0.7978], ["Hf", 0.806, 0.9885, 0.6846], ["O", 0.6093, 0.8396, 0.7125], ["Y", 0.5399, 0.4119, 0.6799], ["Y", 0.6902, 0.7145, 0.7413], ["O", 0.8331, 0.1444, 0.6497], ["O", 0.928, 0.0056, 0.8202], ["Hf", 0.6499, 0.6569, 0.9366], ["N", 0.0932, 0.448, 0.8564], ["O", 0.727, 0.1024, 0.705], ["Hf", 0.4699, 0.7696, 0.8763], ["Y", 0.8648, 0.5253, 0.7435], ["O", 0.8398, 0.8255, 0.7033], ["Hf", 0.5269, 0.2548, 0.7437], ["Hf", 0.8919, 0.2973, 0.8686], ["Hf", 0.4803, 0.7085, 0.6778], ["O", 0.6571, 0.997, 0.7651], ["N", 0.7104, 0.2981, 0.7636], ["N", 0.9377, 0.7682, 0.8496], ["O", 0.4058, 0.024, 0.7374], ["N", 0.9921, 0.9915, 0.6541], ["O", 0.5522, 0.7229, 0.9101], ["O", 0.1844, 0.1977, 0.8482], ["Y", 0.1577, 0.8747, 0.7489], ["O", 0.5371, 0.9563, 0.8985], ["O", 0.5235, 0.9962, 0.9626], ["Hf", 0.4715, 0.8765, 0.742], ["O", 0.9151, 0.3672, 0.9127], ["O", 0.9033, 0.737, 0.7609], ["O", 0.9948, 0.4863, 0.6531], ["Hf", 0.1314, 0.5751, 0.6926], ["O", 0.6896, 0.3522, 0.9629], ["Hf", 0.8345, 0.477, 0.9328], ["Y", 0.062, 0.6471, 0.8667], ["O", 0.3341, 0.1722, 0.6519], ["O", 0.0534, 0.2799, 0.7742], ["O", 0.4675, 0.5747, 0.8589], ["Y", 0.7344, 0.0047, 0.9277], ["N", 0.8317, 0.4618, 0.8612], ["O", 0.1686, 0.8384, 0.6515], ["O", 0.4645, 0.613, 0.7658], ["O", 0.6425, 0.4795, 0.7305], ["O", 0.0235, 0.0106, 0.9627], ["Y", 0.3721, 0.0129, 0.6833], ["O", 0.6807, 0.8306, 0.9639], ["O", 0.5328, 0.8107, 0.8321], ["O", 0.9879, 0.1376, 0.7074], ["O", 0.1673, 0.844, 0.9629], ["O", 0.273, 0.703, 0.8935], ["O", 0.5114, 0.0048, 0.6502], ["Y", 0.2208, 0.2061, 0.9357], ["O", 0.8377, 0.1576, 0.9625], ["O", 0.5607, 0.2324, 0.6995], ["O", 0.4944, 0.5401, 0.6484], ["Hf", 0.9092, 0.8143, 0.8047], ["O", 0.3336, 0.291, 0.7051], ["Y", 0.9942, 0.0003, 0.8692], ["Hf", 0.1516, 0.1681, 0.6808], ["O", 0.8361, 0.6677, 0.9624], ["O", 0.2472, 0.3768, 0.9042], ["Hf", 0.5248, 0.616, 0.812], ["Hf", 0.007, 0.8461, 0.9344], ["Y", 0.7765, 0.2821, 0.6759], ["O", 0.3539, 0.1679, 0.9634], ["O", 0.0067, 0.6732, 0.9134], ["Hf", 0.9907, 0.8167, 0.678], ["O", 0.503, 0.507, 0.9633], ["O", 0.1452, 0.0038, 0.9071], ["O", 0.1164, 0.9609, 0.789], ["O", 0.6587, 0.8365, 0.6514], ["Hf", 0.3533, 0.4401, 0.7359], ["Y", 0.7184, 0.9941, 0.8109], ["Y", 0.1764, 0.5272, 0.7798], ["O", 0.3194, 0.6774, 0.9606], ["Hf", 0.7436, 0.5873, 0.8624], ["O", 0.3034, 0.4524, 0.8115], ["Y", 0.3527, 0.8754, 0.9333], ["Y", 0.8624, 0.2081, 0.7437], ["N", 0.2075, 0.498, 0.7256], ["O", 0.3516, 0.7871, 0.7002], ["O", 0.3655, 0.2837, 0.765], ["O", 0.6628, 0.3569, 0.6475], ["O", 0.1658, 0.3193, 0.6515], ["O", 0.1606, 0.9861, 0.7032]]}, "structure_after_r2scan": {"lattice_angstrom": [[9.228, 5.328, 0.0], [-9.228, 5.328, 0.0], [0.0, 0.0, 44.651]], "sites_fractional": [["Si", 0.9958, 0.4948, 0.6157], ["Si", 0.1649, 0.8322, 0.6144], ["Si", 0.9955, 0.9951, 0.6153], ["Si", 0.1637, 0.3283, 0.615], ["Si", 0.3215, 0.6587, 0.6138], ["Si", 0.3305, 0.1657, 0.6146], ["Si", 0.4954, 0.5064, 0.6124], ["Si", 0.6632, 0.831, 0.6131], ["Si", 0.5005, 0.9995, 0.6142], ["Si", 0.6628, 0.3367, 0.6118], ["Si", 0.8316, 0.6631, 0.6137], ["Si", 0.8323, 0.1603, 0.6131], ["C", 0.16, 0.6636, 0.6005], ["C", 0.3326, 0.9996, 0.6005], ["C", 0.163, 0.1625, 0.6004], ["C", 0.326, 0.4967, 0.5992], ["C", 0.4941, 0.8281, 0.6005], ["C", 0.4943, 0.335, 0.5998], ["C", 0.6667, 0.6671, 0.5994], ["C", 0.8303, 0.9951, 0.5995], ["C", 0.6665, 0.1673, 0.6], ["C", 0.8333, 0.4988, 0.5994], ["C", 0.9985, 0.8314, 0.6001], ["C", 0.9983, 0.3305, 0.6007], ["Si", 0.1649, 0.6657, 0.5577], ["Si", 0.3329, 0.9999, 0.5578], ["Si", 0.1658, 0.1656, 0.5579], ["Si", 0.3314, 0.4989, 0.5572], ["Si", 0.4985, 0.832, 0.5577], ["Si", 0.4983, 0.3335, 0.5574], ["Si", 0.6672, 0.667, 0.5572], ["Si", 0.8331, 0.9988, 0.5573], ["Si", 0.6669, 0.1669, 0.5575], ["Si", 0.8343, 0.5001, 0.5574], ["Si", 0.9999, 0.8333, 0.5577], ["Si", 0.9999, 0.3331, 0.5579], ["C", 0.1667, 0.5, 0.5434], ["C", 0.3333, 0.8333, 0.5434], ["C", 0.1667, 1.0, 0.5434], ["C", 0.3333, 0.3333, 0.5434], ["C", 0.5, 0.6667, 0.5434], ["C", 0.5, 0.1667, 0.5434], ["C", 0.6667, 0.5, 0.5434], ["C", 0.8333, 0.8333, 0.5434], ["C", 0.6667, 1.0, 0.5434], ["C", 0.8333, 0.3333, 0.5434], ["C", 0.0, 0.6667, 0.5434], ["C", 0.0, 0.1667, 0.5434], ["Si", 0.1667, 0.5, 0.501], ["Si", 0.3333, 0.8333, 0.501], ["Si", 0.1667, 1.0, 0.501], ["Si", 0.3333, 0.3333, 0.501], ["Si", 0.5, 0.6667, 0.501], ["Si", 0.5, 0.1667, 0.501], ["Si", 0.6667, 0.5, 0.501], ["Si", 0.8333, 0.8333, 0.501], ["Si", 0.6667, 1.0, 0.501], ["Si", 0.8333, 0.3333, 0.501], ["Si", 0.0, 0.6667, 0.501], ["Si", 0.0, 0.1667, 0.501], ["C", 0.1667, 0.6667, 0.4868], ["C", 0.3333, 0.0, 0.4868], ["C", 0.1667, 0.1667, 0.4868], ["C", 0.3333, 0.5, 0.4868], ["C", 0.5, 0.8333, 0.4868], ["C", 0.5, 0.3333, 0.4868], ["C", 0.6667, 0.6667, 0.4868], ["C", 0.8333, 0.0, 0.4868], ["C", 0.6667, 0.1667, 0.4868], ["C", 0.8333, 0.5, 0.4868], ["C", 0.0, 0.8333, 0.4868], ["C", 0.0, 0.3333, 0.4868], ["Si", 0.1667, 0.6667, 0.4446], ["Si", 0.3333, 0.0, 0.4446], ["Si", 0.1667, 0.1667, 0.4446], ["Si", 0.3333, 0.5, 0.4446], ["Si", 0.5, 0.8333, 0.4446], ["Si", 0.5, 0.3333, 0.4446], ["Si", 0.6667, 0.6667, 0.4446], ["Si", 0.8333, 0.0, 0.4446], ["Si", 0.6667, 0.1667, 0.4446], ["Si", 0.8333, 0.5, 0.4446], ["Si", 0.0, 0.8333, 0.4446], ["Si", 0.0, 0.3333, 0.4446], ["C", 1.0, 0.5, 0.4306], ["C", 0.1667, 0.8333, 0.4306], ["C", 0.0, 0.0, 0.4306], ["C", 0.1667, 0.3333, 0.4306], ["C", 0.3333, 0.6667, 0.4306], ["C", 0.3333, 0.1667, 0.4306], ["C", 0.5, 0.5, 0.4306], ["C", 0.6667, 0.8333, 0.4306], ["C", 0.5, 1.0, 0.4306], ["C", 0.6667, 0.3333, 0.4306], ["C", 0.8333, 0.6667, 0.4306], ["C", 0.8333, 0.1667, 0.4306], ["Si", 1.0, 0.5, 0.3882], ["Si", 0.1667, 0.8333, 0.3882], ["Si", 0.0, 0.0, 0.3882], ["Si", 0.1667, 0.3333, 0.3882], ["Si", 0.3333, 0.6667, 0.3882], ["Si", 0.3333, 0.1667, 0.3882], ["Si", 0.5, 0.5, 0.3882], ["Si", 0.6667, 0.8333, 0.3882], ["Si", 0.5, 1.0, 0.3882], ["Si", 0.6667, 0.3333, 0.3882], ["Si", 0.8333, 0.6667, 0.3882], ["Si", 0.8333, 0.1667, 0.3882], ["C", 0.1667, 0.6667, 0.3741], ["C", 0.3333, 0.0, 0.3741], ["C", 0.1667, 0.1667, 0.3741], ["C", 0.3333, 0.5, 0.3741], ["C", 0.5, 0.8333, 0.3741], ["C", 0.5, 0.3333, 0.3741], ["C", 0.6667, 0.6667, 0.3741], ["C", 0.8333, 0.0, 0.3741], ["C", 0.6667, 0.1667, 0.3741], ["C", 0.8333, 0.5, 0.3741], ["C", 0.0, 0.8333, 0.3741], ["C", 0.0, 0.3333, 0.3741], ["H", 0.1667, 0.6667, 0.3501], ["H", 0.3333, 0.0, 0.3501], ["H", 0.1667, 0.1667, 0.3501], ["H", 0.3333, 0.5, 0.3501], ["H", 0.5, 0.8333, 0.3501], ["H", 0.5, 0.3333, 0.3501], ["H", 0.6667, 0.6667, 0.3501], ["H", 0.8333, 0.0, 0.3501], ["H", 0.6667, 0.1667, 0.3501], ["H", 0.8333, 0.5, 0.3501], ["H", 0.0, 0.8333, 0.3501], ["H", 0.0, 0.3333, 0.3501], ["Si", 0.0006, 0.5019, 0.0006], ["Si", 0.1692, 0.836, 0.0004], ["Si", 0.0048, 0.0039, 1.0], ["Si", 0.1672, 0.3359, 0.0006], ["Si", 0.3332, 0.6695, 0.9984], ["Si", 0.3407, 0.1677, 0.9997], ["Si", 0.4997, 0.4998, 0.0001], ["Si", 0.671, 0.8342, 0.0007], ["Si", 0.5076, 0.0015, 0.9992], ["Si", 0.6698, 0.335, 0.9995], ["Si", 0.8347, 0.6665, 0.001], ["Si", 0.8355, 0.1665, 0.9985], ["C", 0.1681, 0.6687, 0.0138], ["C", 0.3382, 0.0002, 0.0136], ["C", 0.1714, 0.1696, 0.0136], ["C", 0.3344, 0.5032, 0.0134], ["C", 0.5023, 0.8327, 0.0134], ["C", 0.5035, 0.3353, 0.0138], ["C", 0.6683, 0.6662, 0.0142], ["C", 0.8371, 0.0015, 0.0139], ["C", 0.67, 0.1687, 0.0134], ["C", 0.8349, 0.5016, 0.0144], ["C", 0.0015, 0.8349, 0.0137], ["C", 0.0003, 0.3345, 0.0138], ["Si", 0.1672, 0.667, 0.0562], ["Si", 0.3345, 1.0, 0.0561], ["Si", 0.1674, 0.1672, 0.0561], ["Si", 0.3334, 0.5009, 0.056], ["Si", 0.4999, 0.8328, 0.056], ["Si", 0.5006, 0.3335, 0.0561], ["Si", 0.6668, 0.6663, 0.0565], ["Si", 0.8341, 0.0005, 0.0562], ["Si", 0.6671, 0.1669, 0.0559], ["Si", 0.8333, 0.5, 0.0565], ["Si", 1.0, 0.8334, 0.0564], ["Si", 0.9995, 0.3331, 0.0561], ["C", 0.1667, 0.5, 0.0704], ["C", 0.3333, 0.8333, 0.0704], ["C", 0.1667, 1.0, 0.0704], ["C", 0.3333, 0.3333, 0.0704], ["C", 0.5, 0.6667, 0.0704], ["C", 0.5, 0.1667, 0.0704], ["C", 0.6667, 0.5, 0.0704], ["C", 0.8333, 0.8333, 0.0704], ["C", 0.6667, 1.0, 0.0704], ["C", 0.8333, 0.3333, 0.0704], ["C", 0.0, 0.6667, 0.0704], ["C", 0.0, 0.1667, 0.0704], ["Si", 0.1667, 0.5, 0.1128], ["Si", 0.3333, 0.8333, 0.1128], ["Si", 0.1667, 1.0, 0.1128], ["Si", 0.3333, 0.3333, 0.1128], ["Si", 0.5, 0.6667, 0.1128], ["Si", 0.5, 0.1667, 0.1128], ["Si", 0.6667, 0.5, 0.1128], ["Si", 0.8333, 0.8333, 0.1128], ["Si", 0.6667, 1.0, 0.1128], ["Si", 0.8333, 0.3333, 0.1128], ["Si", 0.0, 0.6667, 0.1128], ["Si", 0.0, 0.1667, 0.1128], ["C", 0.1667, 0.6667, 0.1269], ["C", 0.3333, 0.0, 0.1269], ["C", 0.1667, 0.1667, 0.1269], ["C", 0.3333, 0.5, 0.1269], ["C", 0.5, 0.8333, 0.1269], ["C", 0.5, 0.3333, 0.1269], ["C", 0.6667, 0.6667, 0.1269], ["C", 0.8333, 0.0, 0.1269], ["C", 0.6667, 0.1667, 0.1269], ["C", 0.8333, 0.5, 0.1269], ["C", 0.0, 0.8333, 0.1269], ["C", 0.0, 0.3333, 0.1269], ["Si", 0.1667, 0.6667, 0.1692], ["Si", 0.3333, 0.0, 0.1692], ["Si", 0.1667, 0.1667, 0.1692], ["Si", 0.3333, 0.5, 0.1692], ["Si", 0.5, 0.8333, 0.1692], ["Si", 0.5, 0.3333, 0.1692], ["Si", 0.6667, 0.6667, 0.1692], ["Si", 0.8333, 0.0, 0.1692], ["Si", 0.6667, 0.1667, 0.1692], ["Si", 0.8333, 0.5, 0.1692], ["Si", 0.0, 0.8333, 0.1692], ["Si", 0.0, 0.3333, 0.1692], ["C", 1.0, 0.5, 0.1831], ["C", 0.1667, 0.8333, 0.1831], ["C", 0.0, 0.0, 0.1831], ["C", 0.1667, 0.3333, 0.1831], ["C", 0.3333, 0.6667, 0.1831], ["C", 0.3333, 0.1667, 0.1831], ["C", 0.5, 0.5, 0.1831], ["C", 0.6667, 0.8333, 0.1831], ["C", 0.5, 1.0, 0.1831], ["C", 0.6667, 0.3333, 0.1831], ["C", 0.8333, 0.6667, 0.1831], ["C", 0.8333, 0.1667, 0.1831], ["Si", 1.0, 0.5, 0.2256], ["Si", 0.1667, 0.8333, 0.2256], ["Si", 0.0, 0.0, 0.2256], ["Si", 0.1667, 0.3333, 0.2256], ["Si", 0.3333, 0.6667, 0.2256], ["Si", 0.3333, 0.1667, 0.2256], ["Si", 0.5, 0.5, 0.2256], ["Si", 0.6667, 0.8333, 0.2256], ["Si", 0.5, 1.0, 0.2256], ["Si", 0.6667, 0.3333, 0.2256], ["Si", 0.8333, 0.6667, 0.2256], ["Si", 0.8333, 0.1667, 0.2256], ["C", 0.1667, 0.6667, 0.2397], ["C", 0.3333, 0.0, 0.2397], ["C", 0.1667, 0.1667, 0.2397], ["C", 0.3333, 0.5, 0.2397], ["C", 0.5, 0.8333, 0.2397], ["C", 0.5, 0.3333, 0.2397], ["C", 0.6667, 0.6667, 0.2397], ["C", 0.8333, 0.0, 0.2397], ["C", 0.6667, 0.1667, 0.2397], ["C", 0.8333, 0.5, 0.2397], ["C", 0.0, 0.8333, 0.2397], ["C", 0.0, 0.3333, 0.2397], ["H", 0.1667, 0.6667, 0.2636], ["H", 0.3333, 0.0, 0.2636], ["H", 0.1667, 0.1667, 0.2636], ["H", 0.3333, 0.5, 0.2636], ["H", 0.5, 0.8333, 0.2636], ["H", 0.5, 0.3333, 0.2636], ["H", 0.6667, 0.6667, 0.2636], ["H", 0.8333, 0.0, 0.2636], ["H", 0.6667, 0.1667, 0.2636], ["H", 0.8333, 0.5, 0.2636], ["H", 0.0, 0.8333, 0.2636], ["H", 0.0, 0.3333, 0.2636], ["O", 0.8366, 0.6621, 0.6503], ["O", 0.764, 0.1945, 0.8313], ["O", 0.3002, 0.6417, 0.651], ["Y", 0.76, 0.3803, 0.8104], ["Y", 0.153, 0.4881, 0.931], ["O", 0.7086, 0.7815, 0.7916], ["O", 0.9189, 0.3999, 0.712], ["O", 0.8401, 0.8409, 0.9134], ["O", 0.9964, 0.5073, 0.9638], ["O", 0.967, 0.522, 0.7868], ["N", 0.6549, 0.5305, 0.8208], ["O", 0.6912, 0.5255, 0.9098], ["O", 0.8704, 0.1009, 0.8857], ["Hf", 0.2475, 0.3962, 0.859], ["O", 0.0403, 0.6867, 0.7101], ["O", 0.1657, 0.3402, 0.9637], ["O", 0.489, 0.5653, 0.7053], ["O", 0.2783, 0.7563, 0.7655], ["Y", 0.1612, 0.1829, 0.7982], ["Hf", 0.802, 0.9826, 0.6843], ["O", 0.6032, 0.8321, 0.712], ["Y", 0.5302, 0.4021, 0.6798], ["Y", 0.6836, 0.7088, 0.7412], ["O", 0.8312, 0.1412, 0.6498], ["O", 0.9224, 0.9964, 0.821], ["Hf", 0.6497, 0.6554, 0.9366], ["N", 0.0846, 0.4397, 0.8552], ["O", 0.7209, 0.0947, 0.7048], ["Hf", 0.4665, 0.7655, 0.8764], ["Y", 0.8548, 0.5166, 0.7435], ["O", 0.8357, 0.8197, 0.7034], ["Hf", 0.5154, 0.2462, 0.7434], ["Hf", 0.8857, 0.2909, 0.8686], ["Hf", 0.4776, 0.7021, 0.6771], ["O", 0.6494, 0.9842, 0.7648], ["N", 0.6972, 0.2876, 0.7637], ["N", 0.9323, 0.7601, 0.8499], ["O", 0.399, 0.0148, 0.7376], ["N", 0.9884, 0.9873, 0.6543], ["O", 0.5556, 0.724, 0.9096], ["O", 0.1792, 0.1913, 0.8484], ["Y", 0.1501, 0.8667, 0.7485], ["O", 0.5317, 0.9521, 0.8985], ["O", 0.5189, 0.9934, 0.9626], ["Hf", 0.4616, 0.8652, 0.7418], ["O", 0.914, 0.3652, 0.9125], ["O", 0.8957, 0.729, 0.761], ["O", 0.9916, 0.4823, 0.6531], ["Hf", 0.125, 0.5674, 0.6928], ["O", 0.6866, 0.3498, 0.963], ["Hf", 0.8326, 0.4734, 0.9333], ["Y", 0.0584, 0.6403, 0.8668], ["O", 0.3315, 0.1693, 0.6521], ["O", 0.038, 0.2663, 0.7756], ["O", 0.4564, 0.5683, 0.8592], ["Y", 0.7294, 0.0005, 0.9281], ["N", 0.8267, 0.4555, 0.8614], ["O", 0.1656, 0.8352, 0.6516], ["O", 0.4598, 0.6064, 0.766], ["O", 0.6337, 0.4719, 0.7304], ["O", 0.0209, 0.0068, 0.9628], ["Y", 0.3664, 0.0052, 0.6828], ["O", 0.6805, 0.8285, 0.9639], ["O", 0.5308, 0.8062, 0.8324], ["O", 0.9833, 0.1322, 0.7073], ["O", 0.1663, 0.8417, 0.9632], ["O", 0.2692, 0.6948, 0.8938], ["O", 0.5109, 0.0041, 0.6504], ["Y", 0.2147, 0.2004, 0.9358], ["O", 0.8354, 0.1556, 0.9625], ["O", 0.5536, 0.2242, 0.6996], ["O", 0.4937, 0.537, 0.6485], ["Hf", 0.9047, 0.8079, 0.8049], ["O", 0.3278, 0.2824, 0.7061], ["Y", 0.9899, 0.9939, 0.8699], ["Hf", 0.1471, 0.1636, 0.6808], ["O", 0.8351, 0.6659, 0.9625], ["O", 0.2362, 0.3688, 0.904], ["Hf", 0.5176, 0.6087, 0.8124], ["Hf", 0.0069, 0.8425, 0.9346], ["Y", 0.769, 0.2739, 0.6758], ["O", 0.3504, 0.1672, 0.9635], ["O", 0.005, 0.6691, 0.9136], ["Hf", 0.9862, 0.8109, 0.6778], ["O", 0.5028, 0.5078, 0.9634], ["O", 0.1438, 0.999, 0.9072], ["O", 0.1095, 0.953, 0.789], ["O", 0.6559, 0.8325, 0.6511], ["Hf", 0.3456, 0.4334, 0.7361], ["Y", 0.7147, 0.9882, 0.8106], ["Y", 0.1641, 0.5147, 0.7803], ["O", 0.3175, 0.6745, 0.961], ["Hf", 0.7391, 0.5794, 0.8631], ["O", 0.2956, 0.4445, 0.8113], ["Y", 0.3488, 0.8707, 0.9335], ["Y", 0.8527, 0.1999, 0.7435], ["N", 0.1975, 0.488, 0.7263], ["O", 0.3446, 0.7784, 0.7003], ["O", 0.3564, 0.2757, 0.7655], ["O", 0.6591, 0.3534, 0.6479], ["O", 0.1657, 0.3173, 0.6517], ["O", 0.1556, 0.9807, 0.703]]}, "definitions": "The barrier for holes is the channel's valence edge less the insulator's, and that for electrons is the insulator's conduction edge less the channel's. By our own rule, the glass's valence edge passes over one filled level for every 20 anions, which in oxides usually puts it 0.2 to 0.7 eV under the highest, and with nitrogen can put it further. Its conduction edge passes over up to as many empty levels that are spread over fewer than ten atoms.", "run_times": ["r²SCAN and HSE06 on the channel's crystal (8 atoms): 8 s on 16 vCPUs (Intel Xeon).", "melt, quench and vibrations of the glass with PET-MAD, 6 runs (96 atoms): 2,187 to 2,296 s each on 4 vCPUs (AMD EPYC).", "r²SCAN relaxation of the glass in the DFT code, 6 runs (96 atoms): 299 to 790 s each on 16 vCPUs (AMD EPYC).", "levels of the glass in the DFT code, once with HSE06 and twice with dielectric-dependent PBE0, 6 runs (96 atoms): 404 to 632 s each on 16 vCPUs (AMD EPYC, Intel Xeon).", "melt and quench of the insulator on the channel with PET-MAD, 10 runs (270 atoms): 1,047 to 4,029 s each on 16 vCPUs (AMD EPYC).", "r²SCAN relaxation of the stack in the DFT code, 10 runs (366 atoms): 228 to 447 s each on 16 vCPUs (AMD EPYC, Intel Xeon)."]}